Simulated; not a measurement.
{"formula": "CuCrSe2", "space_group": "R3m", "property": "pair of antisites", "of": {"defect": "Cr and Cu on each other's sites", "ends_as": "another defect, in which an exchanged atom lies far from the site that it was given", "charge": 0}, "method": {"name": "r²SCAN supercell, relaxed in a fixed cell", "program": "dft", "known_error": "It wasn't checked against measurement; in our tests larger cells changed it by up to 0.52 eV, and may change it by more where the two atoms aren't neighbours or leave their sites."}, "notes": ["Two nearby atoms of unlike elements, from among Cr and Cu, were exchanged in an antiferromagnetic supercell of 72 atoms that repeats every 11.2 Å, and all atoms were relaxed in the fixed cell.", "Only the neutral defect was calculated, though in a crystal with a gap a charged one may cost less.", "The remaining notes are on the crystal's structure and ground state.", "r²SCAN can choose the wrong magnetic order, or give one to a crystal that really has none."], "caution": "The crystal's structure or ground state is in some doubt; see the notes after the results.", "structure": {"cell": {"a": 3.725, "c": 19.067}, "sites": [["Cu", "3a", 0, 0, 0], ["Cr", "3a", 0, 0, 0.1434], ["Se", "3a", 0, 0, 0.397], ["Se", "3a", 0, 0, 0.8783]], "relaxed_in": "r²SCAN", "starting_structure": "a measured one from the Crystallography Open Database"}, "values": {"energy_to_exchange_two_nearby_atoms_eV": 1.38}, "ground_state": {"method": "r²SCAN", "program": "dft", "energy_above_hull_meV_per_atom": 37, "magnetic_order": "antiferromagnetic"}, "notes_on_the_results": {"notes": ["The pair is Cr–Cu (2.73 Å), whose exchange takes 1.38 eV.", "The exchanged Cu ends 1.3 Å from the site that it was given, so the energy is that of what the swap turns into, and not of a plain pair of antisites. The distances that shorten by 0.4 Å or more, to under 3.6 Å, are 3 Cu–Cu from 4.21 to 3.24 Å and 1 Cu–Se from 4.84 to 3.51 Å. One Cu atom moves by 1.3 Å.", "The exchanged atoms' moments: Cr +3.2 μB, against +3.0 on its own site. Each is counted in a sphere whose size follows the atom's shortest bond, so part of a change can come from that. The crystal's gap in r²SCAN is 0.38 eV, and the swap leaves 2.0 empty states in it, about 0.2 eV above the valence band (from −0.3 to 0.3 eV in this cell).", "A learned potential (PET-OMat) gave DFT its first guess. It also pushed the atoms around this pair to look for other minima, and the lowest that it reached in that way led DFT to the same energy as another starting structure.", "The remaining notes are on the crystal's structure and ground state.", "Learned potentials relaxed some other structures of this formula and put them higher, and DFT didn't calculate them, so one may still be lower.", "Without a U, the gap in r²SCAN of a compound with moments on an open d shell can be several times too narrow."]}, "run_times": {"this_property": ["The learned potential PET-OMat, relaxations of a supercell with an antisite pair (72 atoms, 1 defect position): 40 s on 16 vCPUs (Intel Xeon).", "r²SCAN relaxation in a fixed cell, 3 runs (72 atoms, 9 k-points, spin-polarised): from 2.4 min (5 steps) to 2.8 min (7 steps) on 16 vCPUs (Intel Xeon), summing to 7.6 min.", "r²SCAN single point, 9 runs (72 atoms, spin-polarised): from 95 s (9 k-points) to 6.1 min (36 k-points) on 16 vCPUs (Intel Xeon), summing to 25 min.", "r²SCAN single point, 2 runs (8 atoms, spin-polarised): 25 s (81 k-points) and 66 s (324 k-points) on 4 vCPUs (Intel Xeon).", "Together these used 8.9 vCPU-hours.", "Its runs, timed or not, include those on the perfect crystal."]}}